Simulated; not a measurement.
{"formula": "CuMg2AlSe4", "space_group": "I-42m", "property": "point defect", "of": {"defect": "interstitial H"}, "method": {"name": "HSE06 supercell at one k-point, with the atoms held where r²SCAN left them after a search in PBEsol, and corrected for its size", "program": "VASP 6.6.1, with our DFT code for the band gap and the permittivities, and pydefect 0.10.1 for the correction", "known_error": "Hydrogen's levels were 0.09 eV from measured ones on average in eight semiconductors."}, "notes": ["Charges from +1 to −1 were calculated, in a supercell of 48 atoms whose images lie 10.8 Å apart. There, at one mean-value k-point, away from Γ, VASP relaxed eleven defect structures with PBEsol, and then, with r²SCAN, the best at each charge that the defect held. A relaxation stops, often at its first step in the second functional, once it is predicted to gain under 4 meV more in the first or 8 meV in the second, and that gain is counted. One that runs out of steps may have up to 50 meV left. The size correction (after Kumagai and Oba) uses a static permittivity of 7.5 to 7.7 by axis.", "Only its likeliest places were calculated, so a lower one may have been missed. Only the nearest neighbours are listed, so longer bonds may be left out.", "The remaining notes are on the crystal's structure and ground state.", "r²SCAN puts Cu's and Ag's filled d levels too high, so such a compound's gap is typically 0.6 to 1.1 eV too narrow, and can close."], "caution": "Some of these results are doubtful; see the notes after them.", "structure": {"cell": {"a": 5.767, "c": 11.493}, "sites": [["Cu", "2a", 0, 0, 0], ["Mg", "4d", 0, 0.5, 0.25], ["Al", "2b", 0, 0, 0.5], ["Se", "8i", 0.2457, 0.2457, 0.3844]], "relaxed_in": "r²SCAN", "starting_structure": "a calculated one from the Alexandria database"}, "values": {"host_band_gap_eV": 2.72, "stable_charges": [1, -1], "transition_levels": [{"charges": "+1/-1", "above_valence_band_eV": 1.43, "below_conduction_band_eV": 1.29}]}, "ground_state": {"method": "r²SCAN", "program": "our DFT code", "energy_above_hull_meV_per_atom": 18, "magnetic_order": "none"}, "notes_on_the_results": {"notes": ["VASP then ran HSE06 on four of the defect's structures and on the perfect cell, with the atoms held. Those are the states that were stable in r²SCAN or might become so, and the hybrid hasn't tested any other charge. The valence-band top is the perfect cell's highest level, moved by r²SCAN's step from its k-point to the true top, and the gap of 2.7 eV is HSE06's by our DFT code.", "As the Fermi level rises through the gap, the defect's charge goes from +1 to −1. (+1/−1) lies 1.43 eV above the valence-band top and 1.29 eV below the conduction-band bottom. It takes more than one electron at once (negative U), and there the charge 0 lies 0.91 eV higher.", "Counting from the valence-band top, the study from r²SCAN's energies, in the same gap, has (+1/−1) at 1.39 eV.", "At a charge of +1, it has 1 Se at 1.52 Å. At a charge of −1, it has 1 Al at 1.73 Å and 2 Mg at 2.12 Å.", "HSE06 often makes so wide a gap too narrow, by a few tenths of an eV or, in the widest, by over 2 eV, so levels may lie further from one edge or both than is given, and one just inside the true gap may be missed."]}, "run_times": {"this_property": ["Our DFT code, r²SCAN single point (8 atoms, 75 k-points): 10 s on 4 vCPUs (AMD EPYC).", "Our DFT code, HSE06 single point with band energies (8 atoms, 75 k-points, bands at 2 k-points): 40 s on 16 vCPUs (AMD EPYC).", "Our DFT code, r²SCAN single point with band energies (8 atoms, 5×5×5 k-mesh, bands at 4 k-points): 11 s on 4 vCPUs (AMD EPYC).", "Our DFT code, r²SCAN DFPT Γ-point phonons, permittivity and Born charges with their ground state (8 atoms, 75 k-points, further k-points of its own for the field's response): 34 s on 16 vCPUs (AMD EPYC).", "pydefect, finite-size charge corrections, 23 runs: 2 to 4 s each on 4 vCPUs, summing to 58 s.", "Its runs, timed or not, include those on the perfect crystal, and the semilocal search for the defect's structures."]}}